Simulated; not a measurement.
{"formula": "Gd2CCl", "space_group": "R-3m", "property": "Bader charges", "method": {"name": "r²SCAN, with Bader's analysis of the density", "program": "our DFT code", "known_error": "In our tests on over 100 crystals, our DFT code's and VASP's mean charges of an element differed by 0.01 e in the median, and by about 0.3 e at most, in perchlorates, where our DFT code's match a calculation with all the electrons."}, "notes": ["A Bader charge is not an oxidation state: in a salt it's usually smaller, and in an alloy it also counts how the atoms share the space.", "Our own script averages the atoms' charges, and gives any maximum of the density on a bond between two like atoms of a non-metal or metalloid to those atoms.", "Electrons between the atoms, as in an electride, count as an atom's unless the density has a maximum there.", "The remaining notes are on the crystal's structure and ground state.", "r²SCAN can choose the wrong magnetic order in a metal."], "caution": "The crystal's structure or ground state is in some doubt; see the notes after the results.", "structure": {"cell": {"a": 3.698, "c": 20.541}, "sites": [["Gd", "6c", 0, 0, 0.2705], ["C", "3a", 0, 0, 0], ["Cl", "3b", 0, 0, 0.5]], "relaxed_in": "r²SCAN", "starting_structure": "a calculated one from the Materials Project"}, "values": {"mean_charges_e": {"Gd": 1.54, "C": -2.2, "Cl": -0.89}, "mean_basin_volumes_Å3": {"Gd": 18.0, "C": 18.9, "Cl": 26.2}}, "ground_state": {"method": "r²SCAN", "program": "our DFT code", "energy_above_hull_meV_per_atom": 0, "magnetic_order": "ferromagnetic", "kind_of_order_is_decided_in_this_method": false}, "notes_on_the_results": {"notes": ["The remaining notes are on the crystal's structure and ground state.", "The magnetic order is undecided, since the lowest states are too close to rank with confidence."]}, "run_times": {"this_property": ["Our DFT code, r²SCAN single point with Bader charges (4 atoms, 3,136 k-points, spin-polarised): 31 s on 16 vCPUs (AMD EPYC)."]}}